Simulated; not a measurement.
{"formula": "SrMg5Ni2", "space_group": "Immm", "property": "plasma frequency and Fermi velocity", "method": {"name": "r²SCAN", "program": "The DFT code and BoltzTraP2 26.3.1", "known_error": "In our tests on 28 metals, its plasma frequencies missed the measured ones by 13% in the median and were mostly too high, most of all in the magnets Fe and FeSn, at 1.7 and 2.6 times the measured."}, "notes": ["BoltzTraP2 interpolated the bands from 1408 irreducible k-points. The sums over the Fermi surface are at 300 K, without spin–orbit coupling. The plasma frequency is Drude's, unscreened. All electrons are taken to have one mean free path λ, which isn't calculated. Correlations that make electrons heavier are left out."], "structure": {"cell": {"a": 4.268, "b": 7.972, "c": 10.19}, "sites": [["Sr", "2a", 0, 0, 0], ["Mg", "2d", 0.5, 0, 0.5], ["Mg", "8l", 0, 0.1843, 0.3322], ["Ni", "4j", 0.5, 0, 0.252]], "relaxed_in": "r²SCAN", "starting_structure": "a calculated one from the Alexandria database"}, "values": {"plasma_frequency_eV": 4.87, "rms_fermi_velocity_1e5_m_per_s": 5.62, "resistivity_times_mean_free_path_1e-16_ohm_m2": 12.8, "lowest_plasma_frequency_eV": 4.61, "highest_plasma_frequency_eV": 5.09, "resistivity_times_mean_free_path_along_best_axis_1e-16_ohm_m2": 11.9, "resistivity_times_mean_free_path_along_worst_axis_1e-16_ohm_m2": 13.9}, "ground_state": {"method": "r²SCAN", "program": "dft", "energy_above_hull_meV_per_atom": 81, "magnetic_order": "none"}, "notes_on_the_results": {"notes": ["The plasma frequency is 5.09 eV along a, 4.90 along b and 4.61 along c, with a root mean square of 4.87. On their own k-mesh, these sums have 0.62 states per eV and atom at the Fermi level.", "The resistivity times λ is 11.9 × 10⁻¹⁶ Ω m² along a, 12.9 along b and 13.9 along c, with a harmonic mean of 12.8."]}, "run_times": {"this_property": ["r²SCAN single point with band energies (8 atoms, 288 k-points, bands at 78 k-points): 15 s on 4 vCPUs (AMD EPYC).", "r²SCAN single point with band energies, 6 runs (8 atoms, 288 k-points): from 9 s (bands at 200 k-points) to 21 s (bands at 1,408 k-points) on 16 vCPUs (AMD EPYC), summing to 81 s.", "BoltzTraP2, band interpolation and Boltzmann transport, 4 runs (8 atoms, 6 bands): from 9 s (78 irreducible k-points) to 20 s (1,408 irreducible k-points) on 4 vCPUs (AMD EPYC), summing to 50 s.", "Together these used 26 vCPU-minutes."]}}